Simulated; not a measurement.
{"formula": "La(H2PO2)3·H2O", "space_group": "P-1", "property": "surface energy and band edges", "of": {"face": "(0 1 0)", "termination": "half a plane of H, with O at 0.13 Å beneath it as cut"}, "method": {"name": "r²SCAN+rVV10 on a slab, with HSE06 for the band edges that are marked so", "program": "dft", "known_error": "In our tests on ten faces, ionisation energies were on average 0.4 eV off in HSE06 and 0.8 in r²SCAN, and up to 1.1 and 1.7 too low (MgO), and seven faces' affinities 0.3 and 0.4 eV off on average, and up to 0.9 and 1.2; the surface energy is untested."}, "notes": ["The band edges are the crystal's own, and leave out the face's states in the gap.", "Layers, chains or molecules can stay where the learned potential left them, with forces under the limit, so the outer atoms' moves are unsure.", "The cut leaves half of one plane on each side, and a face that ends in a whole plane can have very different values.", "The slab is bare and stoichiometric. A learned potential (PET-OMat) chose its cut and starting positions, from which r²SCAN+rVV10 relaxed it, with its middle held. A reconstruction may have been missed.", "The remaining notes are on the crystal's structure and ground state.", "The gap in r²SCAN+rVV10 is typically 20 to 30% too narrow, by our tests."], "structure": {"cell": {"a": 7.145, "b": 7.957, "c": 8.731, "alpha": 109.88, "beta": 98.14, "gamma": 105.62}, "sites": [["La", "2i", 0.1554, 0.3156, 0.3743], ["H", "2i", 0.0575, 0.354, 0.8759], ["H", "2i", 0.1758, 0.9964, 0.5497], ["H", "2i", 0.1905, 0.792, 0.4672], ["H", "2i", 0.2276, 0.1691, 0.9146], ["H", "2i", 0.3537, 0.6525, 0.9204], ["H", "2i", 0.3702, 0.8848, 0.8314], ["H", "2i", 0.4486, 0.5672, 0.1255], ["H", "2i", 0.4529, 0.8622, 0.2522], ["P", "2i", 0.0345, 0.187, 0.9064], ["P", "2i", 0.3509, 0.6914, 0.7744], ["P", "2i", 0.4668, 0.7039, 0.2859], ["O", "2i", -0.0075, 0.221, 0.0774], ["O", "2i", 0.1353, 0.8692, 0.5502], ["O", "2i", 0.1167, 0.9783, 0.2432], ["O", "2i", 0.1485, 0.5703, 0.6482], ["O", "2i", 0.2865, 0.6322, 0.3477], ["O", "2i", 0.3252, 0.2419, 0.6037], ["O", "2i", 0.4712, 0.3391, 0.291]], "relaxed_in": "r²SCAN+rVV10", "starting_structure": "a calculated one from the Materials Project", "slab": {"atoms": 114, "thickness_A": 21.1, "surface_cell": {"a": 7.14, "b": 8.73, "gamma": 81.9}}}, "values": {"surface_energy_J_per_m2": 0.31, "ionisation_energy_eV": 7.83, "electron_affinity_eV": 2.09, "ionisation_energy_hse06_eV": 8.55, "electron_affinity_hse06_eV": 1.66, "gap_at_face_eV": 5.17, "filled_surface_states_above_valence_top_eV": 0.56, "tensile_surface_stress_averaged_over_directions_N_per_m": 0.1, "outer_atoms_move_out_from_slab_middle_A": {"H": -0.58}}, "ground_state": {"method": "r²SCAN+rVV10", "program": "dft", "energy_above_hull_meV_per_atom": 54, "magnetic_order": "none"}, "notes_on_the_results": {"notes": ["The cut breaks 3.2 La–O (2.45 Å) bonds per nm², besides 3.2 H···O (1.81 Å) hydrogen bonds, for the two new faces together."]}, "run_times": {"this_property": ["The learned potential PET-OMat, first guess at the structure, which DFT may not use (38 atoms): 16 s on 4 vCPUs (Intel Xeon).", "The learned potential PET-OMat, screening and relaxations of candidate slabs, 4 runs: from 3.8 min (at most 128 atoms, 1 face) to 27 min (at most 128 atoms, 13 faces) on 16 vCPUs, summing to 44 min.", "r²SCAN+rVV10 relaxation in a fixed cell, 6 runs (cell with vacuum): from 26 s (76 atoms, 4 k-points, 9 steps) to 2.9 min (114 atoms, 6 k-points, 9 steps) on 16 vCPUs, summing to 6.7 min.", "r²SCAN+rVV10 single point, 12 runs: from 9 s (38 atoms, 36 k-points) to 47 s (76 atoms, 9 k-points, cell with vacuum) on 16 vCPUs, summing to 4.5 min.", "r²SCAN+rVV10 single point with band energies, 5 runs: from 6 s (38 atoms, 12 k-points, bands at 1 k-point) to 67 s (114 atoms, 9 k-points, bands at 17 k-points, cell with vacuum) on 16 vCPUs (AMD EPYC), summing to 3.1 min.", "HSE06 single point with band energies (38 atoms, 12 k-points, bands at 3 k-points): 23 s on 16 vCPUs (AMD EPYC).", "HSE06 single point, 3 runs (76 atoms, 4 k-points, cell with vacuum): 50 to 72 s each on 16 vCPUs, summing to 3.2 min.", "Together these used 16 vCPU-hours.", "These runs were for 3 cuts of its faces together."]}}